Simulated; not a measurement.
{"formula": "Bi2SbS4Cl", "space_group": "C2/m", "property": "band gap", "method": {"name": "HSE06, without phonons or spin–orbit coupling, but for the values that name the coupling", "program": "dft", "known_error": "In our tests on 56 compounds of Tl, Pb or Bi, HSE06 without spin–orbit coupling missed the measured gap by 0.5 eV on average, and was usually too wide."}, "notes": ["HSE06's band edges were sought on its k-mesh, at points where the ground state's bands lie at or near their edges, and where its own levels pointed to a narrower gap. So a place that symmetry doesn't fix is usually taken from those bands, and is only rough.", "The change that spin–orbit coupling makes to the gap is from HSE06 made self-consistent with it.", "The gap with the coupling is the one to compare with measurement.", "In our tests on 16 gaps under 4 eV, HSE06 with the coupling was 0.2 eV narrower than measured on average, and it can be 1 eV narrower in an ionic crystal.", "Coordinates of k are in the reciprocal axes of the conventional cell."], "caution": "Some of these results are doubtful; see the notes after them.", "structure": {"cell": {"a": 12.554, "b": 3.962, "c": 8.363, "beta": 113.52}, "sites": [["Bi", "4i", 0.2021, 0, 0.7146], ["Sb", "2a", 0, 0, 0], ["S", "4i", 0.1659, 0, 0.3295], ["S", "4i", 0.368, 0, 0.0557], ["Cl", "2d", 0, 0.5, 0.5]], "relaxed_in": "r²SCAN+rVV10", "starting_structure": "a calculated one, made by putting other elements into a structure from the Materials Project or the Crystallography Open Database and relaxing it with the learned potential PET-OMat"}, "values": {"band_gap_eV": 0.5, "gap_type": "indirect", "valence_top_at": "near k = (0.01, 0.27, −0.5)", "conduction_bottom_at": "zone-boundary point k = (1, 0, −0.5)", "least_direct_gap_eV": 1.01, "least_direct_gap_at": "zone-boundary point k = (1, 0, −0.5)", "band_gap_with_spin_orbit_eV": 0.13, "least_direct_gap_with_spin_orbit_eV": 0.64}, "ground_state": {"method": "r²SCAN+rVV10", "program": "dft", "energy_above_hull_meV_per_atom": 24, "band_gap_eV": 0.23, "band_gap_with_spin_orbit_eV": 0.0, "magnetic_order": "none"}, "notes_on_the_results": {"notes": ["In so narrow a gap the coupling may have inverted the bands, which this calculation doesn't check."]}, "run_times": {"this_property": ["HSE06 single point with band energies, 3 runs (8 atoms): from 20 s (108 k-points, bands at 1 k-point) to 28 s (108 k-points, bands at 7 k-points) on 16 vCPUs (Intel Xeon), summing to 73 s.", "HSE06+SOC single point with band energies, 2 runs (8 atoms, 60 k-points): 92 s (bands at 2 k-points) and 2.2 min (bands at 5 k-points) on 16 vCPUs (Intel Xeon).", "Together these used 79 vCPU-minutes."]}}